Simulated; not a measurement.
{"formula": "MgInVS4", "space_group": "Imma", "property": "Bader charges", "method": {"name": "r²SCAN, with Bader's analysis of the density", "program": "our DFT code", "known_error": "In our tests on over 100 crystals, our DFT code's and VASP's mean charges of an element differed by 0.01 e in the median, and by about 0.3 e at most, in perchlorates, where our DFT code's match a calculation with all the electrons."}, "notes": ["A Bader charge is not an oxidation state: in a salt it's usually smaller, and in an alloy it also counts how the atoms share the space.", "Our own script averages the atoms' charges, and gives any maximum of the density on a bond between two like atoms of a non-metal or metalloid to those atoms.", "The remaining notes are on the crystal's structure and ground state.", "r²SCAN can choose the wrong magnetic order, or give one to a crystal that really has none."], "caution": "The crystal's structure or ground state is in some doubt; see the notes after the results.", "structure": {"cell": {"a": 7.277, "b": 7.46, "c": 10.784}, "sites": [["Mg", "4e", 0, 0.25, 0.6242], ["In", "4a", 0, 0, 0], ["V", "4c", 0.25, 0.25, 0.25], ["S", "8h", 0, 0.024, 0.246], ["S", "8i", 0.2435, 0.25, 0.0197]], "relaxed_in": "r²SCAN", "starting_structure": "a calculated one from the Alexandria database"}, "values": {"mean_charges_e": {"Mg": 1.68, "In": 1.47, "V": 1.6, "S": -1.19}, "mean_basin_volumes_Å3": {"Mg": 6.6, "In": 14.7, "V": 10.1, "S": 28.7}}, "ground_state": {"method": "r²SCAN", "program": "our DFT code", "energy_above_hull_meV_per_atom": 50, "magnetic_order": "antiferromagnetic"}, "notes_on_the_results": {"notes": ["The remaining notes are on the crystal's structure and ground state.", "The crystal's relaxation began in space group Imm2 with 14 atoms in the primitive cell, and ended within 0.03 Å of the higher symmetry of space group Imma.", "In its magnetic order, a distortion strains the crystal by up to 0.4% and shifts atoms by up to 0.02 Å, which is averaged out in the structure that is given.", "Without a U, the gap in r²SCAN of a compound with moments on an open d shell can be several times too narrow."]}, "run_times": {"this_property": ["Our DFT code, r²SCAN single point with Bader charges (28 atoms, 64 k-points, spin-polarised): 70 s on 16 vCPUs (AMD EPYC)."]}}